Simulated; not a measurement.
{"formula": "C30H36N2O2", "space_group": "P-1", "property": "refractive index and optical absorption", "method": {"name": "r²SCAN+rVV10 by independent particles, moved to HSE06's gap, without excitons, local fields, phonons or spin–orbit coupling", "program": "dft", "known_error": "In our tests on three crystals of molecules or rare-gas atoms the refractive index was 6 to 9% too high, partly because their relaxed cells are denser than the measured ones."}, "notes": ["Local fields, which are strong in a molecule or a molecular ion, would lower the index most along its bonds, and can halve the birefringence, though they hardly changed a carbonate's.", "The onsets rest on HSE06's gap, which is too narrow in such crystals, and leave out excitons, which lower a real edge and so take back much of that error, or reverse it. In our two tests, that gap lay 0.3 and 0.4 eV above the measured edge of absorption.", "Coordinates of k are in the reciprocal axes of the conventional cell.", "The remaining notes are on the crystal's structure and ground state.", "In a crystal of molecules, the gap in r²SCAN+rVV10 was typically 35 to 45% narrower than by G₀W₀ in our tests."], "structure": {"cell": {"a": 5.247, "b": 6.583, "c": 16.885, "alpha": 87.02, "beta": 82.76, "gamma": 89.08}, "sites": [["C", "2i", 0.025, 0.0914, 0.2619], ["C", "2i", 0.0315, 0.8209, 0.0462], ["C", "2i", 0.0496, 0.2755, 0.2179], ["C", "2i", 0.0816, 0.6343, 0.096], ["C", "2i", 0.1307, 0.6694, 0.8336], ["C", "2i", 0.1725, 0.159, 0.9995], ["C", "2i", 0.1728, 0.0439, 0.7442], ["C", "2i", 0.2029, 0.9811, 0.0448], ["C", "2i", 0.1867, 0.2443, 0.6967], ["C", "2i", 0.2741, 0.4081, 0.4132], ["C", "2i", 0.2714, 0.2062, 0.4613], ["C", "2i", 0.3316, 0.8013, 0.8399], ["C", "2i", 0.3506, 0.986, 0.7963], ["C", "2i", 0.4557, 0.3305, 0.6742], ["C", "2i", 0.4572, 0.5308, 0.6245], ["H", "2i", 0.0774, 0.1653, 0.4881], ["H", "2i", 0.0667, 0.3568, 0.7302], ["H", "2i", 0.098, 0.2268, 0.6421], ["H", "2i", 0.1645, 0.0522, 0.3026], ["H", "2i", 0.1477, 0.4001, 0.3666], ["H", "2i", 0.2065, 0.3754, 0.2236], ["H", "2i", 0.1931, 0.5284, 0.4517], ["H", "2i", 0.2997, 0.435, 0.8938], ["H", "2i", 0.3067, 0.282, 1.0011], ["H", "2i", 0.3599, 0.9638, 0.0804], ["H", "2i", 0.3463, 0.0834, 0.4234], ["H", "2i", 0.3925, 0.2111, 0.5094], ["H", "2i", 0.3339, 0.5186, 0.5771], ["H", "2i", 0.372, 0.6516, 0.662], ["H", "2i", 0.424, 0.7818, 0.3595], ["H", "2i", 0.4534, 0.6465, 0.272], ["H", "2i", 0.4733, 0.7565, 0.879], ["H", "2i", 0.5074, 0.0863, 0.8031], ["O", "2i", 0.3002, 0.5929, 0.1125], ["N", "2i", 0.1261, 0.4832, 0.8789]], "relaxed_in": "r²SCAN+rVV10", "starting_structure": "a measured one from the Crystallography Open Database"}, "values": {"refractive_index_at_long_wavelengths": 1.79, "electronic_permittivity": 3.2, "refractive_index_at_589_nm": 1.85, "refractive_index_at_589_nm_by_polarisation": {"at 43° from c": 1.58, "at 25° from a": 1.88, "at 31° from b": 2.07}, "birefringence_at_long_wavelengths": 0.399, "birefringence_at_589_nm": 0.491, "abbe_number": 15, "onset_of_direct_absorption_at_1_per_μm_eV": 3.44, "onset_above_band_gap_eV": 0.13, "onset_of_direct_absorption_at_10_per_μm_eV": 3.48, "direct_absorption_at_589_nm_per_μm": 0, "efficiency_of_an_ideal_solar_cell_0.5_μm_thick_by_direct_absorption_percent": 1.4}, "ground_state": {"method": "r²SCAN+rVV10", "program": "dft", "energy_above_hull_meV_per_atom": 109, "magnetic_order": "none"}, "notes_on_the_results": {"notes": ["Every transition is moved up by 0.71 eV, which makes the least direct gap 3.44 eV, as in HSE06. The band gap in HSE06 is 3.31 eV, and without phonons nothing is absorbed between the two.", "The transition across r²SCAN+rVV10's least direct gap, at the zone-boundary point k = (0.5, 0, 0), is forbidden or nearly so: its Kane energy 2|p|²/m is under 0.01 eV. The first transition at that point whose mean Kane energy is 1 eV or more lies 0.03 eV higher. But absorption is strong just above that gap, so the transition across the least direct gap doesn't describe the edge.", "Some polarisation reaches 1 per μm at 3.44 eV, and at 4.57 eV all of them do, a spread of 1.13 eV. The first polarisation lies at 25° from b and the last at 32° from c, 89° apart. In between, the strongest absorption falls back to 0.95 per μm, at 4.02 eV.", "Up to 10 eV, the mean ε₂, smoothed by 0.1 eV, has peaks of 2.4 at 3.7 eV, 2.8 at 4.8 eV and 3.7 at 6.0 eV."]}, "run_times": {"this_property": ["HSE06 single point with band energies (70 atoms, 24 k-points, bands at 4 k-points): 43 s on 32 vCPUs (Intel Xeon).", "r²SCAN+rVV10 single point with independent-particle optics (70 atoms, 36 k-points, 241 bands, k·p interpolation between the k-points): 80 s on 16 vCPUs (Intel Xeon).", "r²SCAN+rVV10 single point with independent-particle optics (70 atoms, 36 k-points, 1 k-point for the optics, 93 empty bands): 34 s on 16 vCPUs (AMD EPYC).", "Together these used 53 vCPU-minutes."]}}